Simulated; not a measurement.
{"formula": "La2Ir5Cu5", "space_group": "Pmmm", "property": "Bader charges", "method": {"name": "r²SCAN, with Bader's analysis of the density", "program": "our DFT code", "known_error": "In our tests on over 100 crystals, our DFT code's and VASP's mean charges of an element differed by 0.01 e in the median, and by about 0.3 e at most, in perchlorates, where our DFT code's match a calculation with all the electrons."}, "notes": ["Sites are numbered by element in the order of the structure's list, and are given only where an element's atoms differ by 0.05 e or more.", "A Bader charge is not an oxidation state: in a salt it's usually smaller, and in an alloy it also counts how the atoms share the space.", "Our own script averages the atoms' charges, and gives any maximum of the density on a bond between two like atoms of a non-metal or metalloid to those atoms.", "Electrons between the atoms, as in an electride, count as an atom's unless the density has a maximum there.", "The values leave out spin–orbit coupling."], "structure": {"cell": {"a": 4.072, "b": 5.355, "c": 9.037}, "sites": [["La", "1a", 0, 0, 0], ["La", "1g", 0, 0.5, 0.5], ["Ir", "1d", 0.5, 0, 0.5], ["Ir", "4v", 0.5, 0.2538, 0.2478], ["Cu", "1f", 0.5, 0.5, 0], ["Cu", "2q", 0, 0, 0.332], ["Cu", "2r", 0, 0.5, 0.1657]], "relaxed_in": "r²SCAN", "starting_structure": "a calculated one from the Alexandria database"}, "values": {"mean_charges_e": {"La": 1.67, "Ir": -0.71, "Cu": 0.04}, "charges_of_unlike_sites_e": {"Ir1": -0.6, "Ir2": -0.73, "Cu1": -0.01, "Cu2": 0.09, "Cu3": 0.01}, "mean_basin_volumes_Å3": {"La": 19.6, "Ir": 19.6, "Cu": 12.0}}, "ground_state": {"method": "r²SCAN", "program": "our DFT code", "energy_above_hull_meV_per_atom": 19, "magnetic_order": "none"}, "run_times": {"this_property": ["Our DFT code, r²SCAN single point with Bader charges (12 atoms, 432 k-points): 63 s on 4 vCPUs (AMD EPYC)."]}}